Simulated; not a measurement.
{"formula": "CoNi2", "space_group": "Pnma", "property": "magnetic moments under pressure", "method": {"name": "r²SCAN, from cells of slightly less and more volume with the shape and atoms relaxed, at 0 K", "program": "dft", "known_error": "In our tests of r²SCAN on three strongly magnetic metals, the net moment's fall with pressure was within 12% of the measured one in two of them, but three times too small in YFe₂, and in 29 crystals whose d ln m/d ln V was 1 or more, another meta-GGA found no magnetic order in half, and typically differed by a factor of two in the rest."}, "notes": ["The remaining notes are on the crystal's structure and ground state.", "r²SCAN puts the magnetic metals Cr, Fe and Co too low in energy beside many of their compounds, so one that has been made can seem unstable, most of all where that element is among its competing phases.", "r²SCAN can give a metal moments that are too large, or that the real one lacks, and can choose the wrong order."], "values": {"log_moment_slope_with_log_volume": 0.51, "hydrostatic_bulk_modulus_GPa": 221}, "structure": {"cell": {"a": 4.941, "b": 3.461, "c": 7.424}, "sites": [["Co", "4c", 0.1178, 0.25, 0.0784], ["Ni", "4c", 0.1205, 0.25, 0.4145], ["Ni", "4c", 0.1338, 0.25, 0.7497]], "relaxed_in": "r²SCAN", "starting_structure": "a calculated one from the Alexandria database"}, "ground_state": {"method": "r²SCAN", "program": "dft", "energy_above_hull_meV_per_atom": 10, "magnetic_order": "ferromagnetic"}, "notes_on_the_results": {"notes": ["With 2% less and more volume (steps of 0.02 in ln V), and the shape and atoms relaxed, in the same magnetic order, the pressure changes by +4.64 and −4.22 GPa, which is a bulk modulus of 221 GPa. Each 1% of volume changes a by 0.33%, b by 0.33% and c by 0.34%.", "The integral of the spin density's size, which is 1.33 μB per atom, changes by −1.04% when squeezed and by +1.00% when stretched, so d ln m/d ln V is 0.51. The net moment changes by −0.026 and +0.024 μB per formula unit."]}, "run_times": {"this_property": ["r²SCAN relaxation in a fixed cell, 8 runs (12 atoms, 700 k-points, spin-polarised): from 20 s to 72 s (both of those: 3 steps) on 16 vCPUs, summing to 6.7 min."]}}